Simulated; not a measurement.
{"formula": "KPu2F6", "space_group": "I4/mmm", "property": "relaxed structure and formation energy", "method": {"name": "r²SCAN+U (U = 1 eV on Pu)", "program": "dft", "known_error": "On 18 oxides and halides of Np and Pu in our tests, each left out of the fit of its elements' energies, it missed measured formation enthalpies by 0.04 eV per atom on average, but, partly against estimated enthalpies, it put some halides 0.05 to 0.27 too low."}, "notes": ["A learned potential took the relaxation's first steps, and DFT finished it. No distortion of lower symmetry was looked for, except any that an order of spins or orbitals brings, so the crystal may be unstable against one.", "The values with spin–orbit coupling rest on a further run, with no atom moved and the spins started along c. All the others leave it out.", "The hull is built from a list of measured and predicted phases of these elements, in the same method. Most of those were relaxed by a learned potential and then loosely by DFT, which in a few left the potential's cell as it was.", "The energies of the metals with a U, and of O₂, F₂ and Cl₂, each have a shift that is fitted to measured formation enthalpies.", "The density takes Pu's mass number as 244.", "The states at the Fermi level are averaged over about 0.1 eV.", "A label such as F1 counts that element's sites, in the structure's order.", "The formation energy is relative to bcc K, Pu's fitted energy and F₂'s fitted energy.", "Our list of phases has no other structure of this formula, so none was compared.", "The moments on plutonium are the spins alone, without the orbital moment, which opposes the spin and is usually as large or larger. The real moments on plutonium, and their order, may be quite different, and in many such metals they vanish. With five 5f electrons plutonium's real moment is about 1 μB at most, and with six it is zero, so a larger spin here doesn't mean a larger real moment.", "Plutonium has no stable isotope, so this crystal is radioactive.", "The formation energy isn't corrected for spin–orbit coupling.", "r²SCAN+U can choose the wrong magnetic order, or give one to a crystal that really has none."], "caution": "Some of these results are doubtful; see the notes after them.", "structure": {"cell": {"a": 4.092, "c": 18.151}, "sites": [["K", "2a", 0, 0, 0], ["Pu", "4e", 0, 0, 0.3358], ["F", "4d", 0, 0.5, 0.25], ["F", "8g", 0, 0.5, 0.0959]], "relaxed_in": "r²SCAN+U (U = 1 eV on Pu)", "before_relaxation": {"source": "a calculated one from the Alexandria database", "space_group": "I4/mmm", "cell": {"a": 4.106, "c": 18.445}, "sites": [["K", "2a", 0, 0, 0], ["Pu", "4e", 0, 0, 0.3351], ["F", "4d", 0, 0.5, 0.25], ["F", "8g", 0, 0.5, 0.0972]]}}, "values": {"formation_energy_eV_per_atom": -3.784, "energy_above_hull_meV_per_atom": 22, "band_gap_eV": 0.0, "states_at_fermi_level_per_eV_per_atom": 0.69, "unenhanced_sommerfeld_coefficient_mJ_per_K2_per_mol_of_atoms": 1.63, "density_g_per_cm3": 7.01, "volume_Å3_per_atom": 16.89, "magnetic_order": "ferromagnetic", "kind_of_order_is_decided_in_this_method": false, "net_moment_μB_per_formula_unit": 11.0, "band_gap_with_spin_orbit_eV": 0.0, "states_at_fermi_level_with_spin_orbit_per_eV_per_atom": 0.81, "dimensions_of_bonding": 3, "is_polar": false, "nearest_neighbours_Å": {"Pu–F": 2.39, "K–F": 2.69}, "neighbours": {"K": "8 F at 2.69 Å [KF₈ cube]", "Pu": "8 F (4 at 2.39 and 4 at 2.57 Å) [PuF₈ cube]", "F1": "4 Pu at 2.57 Å", "F2": "2 Pu at 2.39 Å (118° apart) and 2 K at 2.69 Å"}, "lowest_mixture_of_other_formulas": [{"formula": "KPuF4", "space_group": "Pnma", "share_of_atoms": 0.667, "formation_energy_eV_per_atom": -3.829, "structure_is_by_analogy": true}, {"formula": "PuF3", "space_group": "P6_3cm", "share_of_atoms": 0.296, "formation_energy_eV_per_atom": -4.229, "structure_is_by_analogy": true}, {"formula": "Pu", "share_of_atoms": 0.037}], "energy_above_that_mixture_meV_per_atom": 22}, "notes_on_the_results": {"notes": ["Through its 8 F, Pu shares edges with 8 Pu. That count leaves out K.", "The relaxed crystal is itself among the listed phases, one from Alexandria.", "The lowest calculated mixture of competing phases rests on the fitted energy of Pu, with which that metal's compounds can be off by 1 eV for each of its atoms. Alloys and other metal-rich compounds of Pu are left out in r²SCAN+U, and one of them might lower the mixture.", "The magnetic order is undecided, since the lowest states are too close to rank with confidence.", "An order of the f orbitals strains the crystal by up to 0.8% and shifts atoms by up to 0.02 Å, which is averaged out in the structure that is given. Before that averaging, Pu has 8 F at 2.39 to 2.60 Å.", "Occupations of the f shells' natural orbitals, out of 1 for each spin, with U = 1 eV on Pu: Pu, majority 1.00 × 2, 0.99 × 3, 0.50, 0.04 and minority 0.03, 0.01 × 6. These 5f orbitals are found without spin–orbit coupling, which would mix them, so the real states are combinations of them.", "The electrons with a U may settle in several states, and this is the lowest that a search found in this cell. The orbitals with a U have less symmetry than the starting structure, and the atoms were free to follow.", "The crystal comes out as a metal with its U, which suits insulators: a U favours moments, and an order of charges or orbitals that would open a gap can be missed."]}, "run_times": {"relaxation_and_ground_state": ["The learned potential PET-OMat, first guess at the structure, which DFT may not use (9 atoms): 9 s on 4 vCPUs (Intel Xeon).", "r²SCAN+U single point, 15 runs (9 atoms, spin-polarised): from 25 s (64 k-points) to 1.9 min (288 k-points, light settings) on 4 vCPUs (Intel Xeon), summing to 12 min.", "r²SCAN+U single point, 9 runs (spin-polarised, light settings): from 11 s to 50 s (both of those: 18 atoms, 100 k-points) on 16 vCPUs, summing to 3.4 min.", "r²SCAN+U search for the lowest filling of the orbitals, 3 runs (9 atoms, 25 k-points, spin-polarised, light settings): 12 to 76 s each on 4 vCPUs (Intel Xeon), summing to 1.8 min.", "r²SCAN+U relaxation, 5 runs (spin-polarised): from 32 s (9 atoms, 576 k-points, 2 steps) to 2.3 min (18 atoms, 288 k-points, 4 steps) on 16 vCPUs, summing to 5.2 min.", "r²SCAN+U single point with band energies, 2 runs (9 atoms, 576 k-points, spin-polarised): 26 s (bands at 13 k-points) and 38 s (bands at 282 k-points) on 16 vCPUs (AMD EPYC).", "r²SCAN+U single point with density of states (9 atoms, 147 k-points, 1,176-point k-mesh for the density of states, spin-polarised): 11 s on 16 vCPUs (AMD EPYC).", "r²SCAN+U+SOC single point with density of states (9 atoms, 147 k-points, 1,176-point k-mesh for the density of states): 96 s on 16 vCPUs (AMD EPYC).", "Together these used 4.0 vCPU-hours."]}}